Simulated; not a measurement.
{"series": "A radical breaks one of a surface atom's bonds (the etchant: H; the surface: Si₀.₅Ge₀.₅(100)-(2×1), with one Cl on each dimer atom; the site: 4; the atom's end groups: Cl; the atom's bonds to the solid: 3; the atom that the radical attacks: the reacting one; the kind of bond: one to the solid)", "what_changes": "the bond", "about": "These values are gathered from the members' own records, and the series may have further members that aren't given here. A pair of members is compared in the methods that have both. The methods disagree on it if two put it in opposite orders, each by more than any stated margin, and it's otherwise too close to tell if one is within that margin. Signs are counted likewise. A percentage is null where the mean size is within the margin. Agreement between methods doesn't show that they're right.", "quantities": [{"quantity": "the largest rise on the whole way from the reactants to the products, any desorption included, in eV", "methods_and_checks": [{"for": ["to *Ge (a back bond)"], "about": "Plane-wave PAW DFT on slabs in VASP 6.6.1, with no zero-point terms. A learned potential proposed the structures, r²SCAN+rVV10 converged them, and any other method is a single point on those. For five abstractions of H from silanes and germane by H or Br atoms in the gas, whose measured activation energies are 0.03 to 0.22 eV, r²SCAN+rVV10 and HSE06-D3(BJ) gave no barrier, and CCSD(T) on r²SCAN+rVV10's paths was 67% too low, so all missed our mark. The highest step of one atom's removal didn't predict the measured activation energies of eight whole etches of Si and SiO₂, and missed our mark. Three of those, all by halogens or their atoms, had a stage for which no path to a stable product was found, and the other five were off by 0.8 eV on average (about 80%). These checks, and any counts of repeated searches, are from calculations in our DFT code, another code. The quickest 26 of 28 steps that were searched afresh in both codes had the same sort of outcome, though in one a search found only a part of the path. Their r²SCAN+rVV10 barriers and other energies differed by a mean 0.018 eV (under 2%), and by at most 0.05 eV but for two reaction energies (0.13 and 0.28 eV), whose searches probably found different products. The other 2 weren't compared. RPBE has no dispersion term, so can put a state that dispersion binds, as it does a large adsorbed molecule, far too high. The methods' agreement is therefore also counted without it."}, {"for": ["to *GeCl (a dimer bond)"], "about": "Plane-wave PAW DFT on slabs in VASP 6.6.1, with no zero-point terms. A learned potential proposed the structures, r²SCAN+rVV10 converged them, and any other method is a single point on those. For five abstractions of H from silanes and germane by H or Br atoms in the gas, whose measured activation energies are 0.03 to 0.22 eV, r²SCAN+rVV10 and HSE06-D3(BJ) gave no barrier, and CCSD(T) on r²SCAN+rVV10's paths was 67% too low, so all missed our mark. The highest step of one atom's removal didn't predict the measured activation energies of eight whole etches of Si and SiO₂, and missed our mark. Three of those, all by halogens or their atoms, had a stage for which no path to a stable product was found, and the other five were off by 0.8 eV on average (about 80%). These checks, and any counts of repeated searches, are from calculations in our DFT code, another code. The quickest 26 of 28 steps that were searched afresh in both codes had the same sort of outcome, though in one a search found only a part of the path. Their r²SCAN+rVV10 barriers and other energies differed by a mean 0.018 eV (under 2%), and by at most 0.05 eV but for two reaction energies (0.13 and 0.28 eV), whose searches probably found different products. The other 2 weren't compared. RPBE has no dispersion term, so can put a state that dispersion binds, as it does a large adsorbed molecule, far too high. The methods' agreement is therefore also counted without it. A value “on a cluster” is a hybrid's on the slab, corrected to the named method on a cluster that is cut from it, and so isn't independent of that hybrid's."}], "members": [{"member": "to *Ge (a back bond)", "note": "No saddle was found. Its own record lists a doubt. Its path was found by leading the etchant in along one line, and a free one may react elsewhere first.", "r²SCAN+rVV10": 0.0}, {"member": "to *GeCl (a dimer bond)", "note": "No saddle was found. Its own record lists a doubt. Its path was found by leading the etchant in along one line, and a free one may react elsewhere first.", "r²SCAN+rVV10": 0.0}]}, {"quantity": "the reaction energy, in eV", "methods_and_checks": [{"for": ["to *Ge (a back bond)"], "about": "Plane-wave PAW DFT on slabs in VASP 6.6.1, with no zero-point terms. A learned potential proposed the structures, r²SCAN+rVV10 converged them, and any other method is a single point on those. For five abstractions of H from silanes and germane by H or Br atoms in the gas, whose measured activation energies are 0.03 to 0.22 eV, r²SCAN+rVV10 and HSE06-D3(BJ) gave no barrier, and CCSD(T) on r²SCAN+rVV10's paths was 67% too low, so all missed our mark. The highest step of one atom's removal didn't predict the measured activation energies of eight whole etches of Si and SiO₂, and missed our mark. Three of those, all by halogens or their atoms, had a stage for which no path to a stable product was found, and the other five were off by 0.8 eV on average (about 80%). These checks, and any counts of repeated searches, are from calculations in our DFT code, another code. The quickest 26 of 28 steps that were searched afresh in both codes had the same sort of outcome, though in one a search found only a part of the path. Their r²SCAN+rVV10 barriers and other energies differed by a mean 0.018 eV (under 2%), and by at most 0.05 eV but for two reaction energies (0.13 and 0.28 eV), whose searches probably found different products. The other 2 weren't compared. RPBE has no dispersion term, so can put a state that dispersion binds, as it does a large adsorbed molecule, far too high. The methods' agreement is therefore also counted without it."}, {"for": ["to *GeCl (a dimer bond)"], "about": "Plane-wave PAW DFT on slabs in VASP 6.6.1, with no zero-point terms. A learned potential proposed the structures, r²SCAN+rVV10 converged them, and any other method is a single point on those. For five abstractions of H from silanes and germane by H or Br atoms in the gas, whose measured activation energies are 0.03 to 0.22 eV, r²SCAN+rVV10 and HSE06-D3(BJ) gave no barrier, and CCSD(T) on r²SCAN+rVV10's paths was 67% too low, so all missed our mark. The highest step of one atom's removal didn't predict the measured activation energies of eight whole etches of Si and SiO₂, and missed our mark. Three of those, all by halogens or their atoms, had a stage for which no path to a stable product was found, and the other five were off by 0.8 eV on average (about 80%). These checks, and any counts of repeated searches, are from calculations in our DFT code, another code. The quickest 26 of 28 steps that were searched afresh in both codes had the same sort of outcome, though in one a search found only a part of the path. Their r²SCAN+rVV10 barriers and other energies differed by a mean 0.018 eV (under 2%), and by at most 0.05 eV but for two reaction energies (0.13 and 0.28 eV), whose searches probably found different products. The other 2 weren't compared. RPBE has no dispersion term, so can put a state that dispersion binds, as it does a large adsorbed molecule, far too high. The methods' agreement is therefore also counted without it. A value “on a cluster” is a hybrid's on the slab, corrected to the named method on a cluster that is cut from it, and so isn't independent of that hybrid's."}], "members": [{"member": "to *Ge (a back bond)", "note": "Its own record lists a doubt.", "r²SCAN+rVV10": -1.13, "HSE06-D3(BJ)": -1.03, "rev-vdW-DF2": -1.27, "RPBE": -0.92}, {"member": "to *GeCl (a dimer bond)", "note": "Its own record lists a doubt.", "r²SCAN+rVV10": -1.5, "HSE06-D3(BJ)": -1.41, "rev-vdW-DF2": -1.57, "RPBE": -1.2, "ωB97M-V on a cluster": -1.56}], "agreement": {"margin": 0.03, "all methods but RPBE and ωB97M-V on a cluster": {"on_each_member's_sign": {"agree": 2, "disagree": 0}, "on_each_pair's_order": {"agree": 1, "disagree": 0}}, "all methods": {"on_each_member's_sign": {"agree": 2, "disagree": 0}, "on_each_pair's_order": {"agree": 1, "disagree": 0}}, "HSE06-D3(BJ) against r²SCAN+rVV10": {"on_each_member's_sign": {"agree": 2, "disagree": 0}, "on_each_pair's_order": {"agree": 1, "disagree": 0}, "mean_difference": 0.095, "mean_absolute_difference_as_percent_of_the_mean_size": 7.2, "mean_absolute_difference_in_changes_between_members_as_percent_of_their_mean_size": 2.7}, "rev-vdW-DF2 against r²SCAN+rVV10": {"on_each_member's_sign": {"agree": 2, "disagree": 0}, "on_each_pair's_order": {"agree": 1, "disagree": 0}, "mean_difference": -0.105, "mean_absolute_difference_as_percent_of_the_mean_size": 8.0, "mean_absolute_difference_in_changes_between_members_as_percent_of_their_mean_size": 18.9}, "RPBE against r²SCAN+rVV10": {"on_each_member's_sign": {"agree": 2, "disagree": 0}, "on_each_pair's_order": {"agree": 1, "disagree": 0}, "mean_difference": 0.255, "mean_absolute_difference_as_percent_of_the_mean_size": 19.4, "mean_absolute_difference_in_changes_between_members_as_percent_of_their_mean_size": 24.3}}}]}